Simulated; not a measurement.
{"formula": "C16H13NO3", "space_group": "P-1", "property": "effective masses", "method": {"name": "r²SCAN+rVV10 without spin–orbit coupling or phonons, as the bare bands' conductivity masses, averaged over each edge's carriers at 300 K", "program": "The DFT code and BoltzTraP2 26.3.1"}, "notes": ["A carrier's mass is the harmonic mean over directions.", "The distance to the next band is the least at one k-point, among the states within 0.1 eV of the edge.", "A density-of-states mass gives the effective density of states at 300 K, and can lie under the conductivity mass where a band isn't parabolic.", "Values are capped at 50 mₑ. A heavier mass is only rough, and the interpolation's noise can make it far too light.", "Coordinates of k are in the reciprocal axes of the conventional cell."], "caution": "The crystal's structure or ground state is in some doubt; see the notes after the results.", "structure": {"cell": {"a": 6.941, "b": 7.533, "c": 11.549, "alpha": 82.52, "beta": 79.81, "gamma": 86.8}, "sites": [["C", "2i", 0.0095, 0.0298, 0.2319], ["C", "2i", 0.0127, 0.0748, 0.6553], ["C", "2i", 0.0562, 0.2246, 0.0103], ["C", "2i", 0.0656, 0.3259, 0.8956], ["C", "2i", 0.0922, 0.4959, 0.257], ["C", "2i", 0.1054, 0.598, 0.14], ["C", "2i", 0.13, 0.7947, 0.9122], ["C", "2i", 0.1459, 0.8387, 0.3852], ["C", "2i", 0.2025, 0.0452, 0.1621], ["C", "2i", 0.2211, 0.1446, 0.0501], ["C", "2i", 0.2627, 0.325, 0.3962], ["C", "2i", 0.2874, 0.6185, 0.0613], ["C", "2i", 0.2999, 0.7105, 0.951], ["C", "2i", 0.3353, 0.8534, 0.3155], ["C", "2i", 0.3634, 0.9556, 0.2075], ["C", "2i", 0.4727, 0.2783, 0.4077], ["H", "2i", 0.1274, 0.7581, 0.4713], ["H", "2i", 0.1592, 0.0835, 0.6038], ["H", "2i", 0.1795, 0.206, 0.3963], ["H", "2i", 0.1867, 0.4015, 0.4659], ["H", "2i", 0.2163, 0.4201, 0.7533], ["H", "2i", 0.3637, 0.1592, -0.0056], ["H", "2i", 0.4177, 0.5592, 0.0922], ["H", "2i", 0.4374, 0.7224, 0.8899], ["H", "2i", 0.4592, 0.7819, 0.347], ["H", "2i", 0.477, 0.1799, 0.4855], ["H", "2i", 0.4495, 0.6043, 0.5817], ["H", "2i", 0.4481, 0.781, 0.6691], ["H", "2i", 0.5096, 0.9682, 0.1562], ["O", "2i", 0.0635, 0.5314, 0.6736], ["O", "2i", 0.2404, 0.3429, 0.8268], ["O", "2i", 0.2645, 0.4331, 0.2826], ["N", "2i", 0.1504, 0.8904, 0.8051]], "relaxed_in": "r²SCAN+rVV10", "starting_structure": "a measured one from the Crystallography Open Database"}, "values": {"electron_mass_mₑ": 5.0, "electron_masses_by_direction_mₑ": {"at 24° from the normal to the ac plane": 2.8, "at 7° from [011]": 4.2, "normal to the bc plane": "over 50"}, "electron_density_of_states_mass_mₑ": 6.0, "effective_density_of_conduction_states_at_300_K_per_cm3": 3.7e+20, "conduction_bottom_at": "zone-boundary point k = (0, 0.5, 0)", "distance_to_the_next_conduction_band_eV": 0.23, "hole_mass_mₑ": 4.8, "hole_masses_by_direction_mₑ": {"at 16° from [1−11]": 3.4, "at 27° from [110]": 5.9, "at 29° from [1−1−1]": 6.5}, "hole_density_of_states_mass_mₑ": 4.0, "effective_density_of_valence_states_at_300_K_per_cm3": 2e+20, "valence_top_at": "zone-boundary point k = (0, 0.5, 0.5)", "distance_to_the_next_valence_band_eV": 0.07}, "ground_state": {"method": "r²SCAN+rVV10", "program": "dft", "energy_above_hull_meV_per_atom": 181, "magnetic_order": "none"}, "notes_on_the_results": {"notes": ["Electrons, whose edge lies at the zone-boundary point k = (0, 0.5, 0): 2.84 mₑ at 24° from the normal to the ac plane, 4.15 at 7° from [011] and 260 normal to the bc plane, with a harmonic mean of 5.03. Their density-of-states mass, with all bands and valleys, is 5.99 mₑ. At the edge's own wavevector, the next band lies 0.40 eV higher. Among the states within 0.1 eV of the edge, that vertical distance falls to about 0.23 eV.", "The remaining notes are on the crystal's structure and ground state.", "Its volume ends 8% smaller than in the measured structure from which it began. The calculation leaves out thermal and zero-point expansion.", "In our tests on crystals of molecules, so narrow a gap in r²SCAN+rVV10 was typically 25 to 40% narrower than HSE06's, which may itself be too narrow."], "on_the_method": {"known_error": "We have no test on crystals of molecules or on bands as narrow as its electrons' and holes', whose masses depend strongly on the functional, and whose real carriers often hop as small polarons."}}, "run_times": {"this_property": ["r²SCAN+rVV10 single point with band energies, 5 runs (66 atoms, 18 k-points): from 12 s (bands at 55 k-points) to 44 s (bands at 320 k-points) on 16 vCPUs, summing to 2.5 min.", "BoltzTraP2, band interpolation and Boltzmann transport (66 atoms, 4 bands, 351 irreducible k-points): 4 s on 4 vCPUs (AMD EPYC).", "Together these used 41 vCPU-minutes."]}}